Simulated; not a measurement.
{"formula": "Li2RhCl6", "space_group": "P2_1/c", "property": "electric field gradients and quadrupole couplings", "method": {"name": "r²SCAN", "program": "dft", "known_error": "In our tests on 74 crystals, none a known magnet or with a U, 83 quadrupole couplings lay typically 10% from the measured ones, but small ones can be far off, and in four salts with nearly degenerate d orbitals Fe's Mössbauer splittings were mostly 1.6 to 3 times too large."}, "notes": ["The gradients are for atoms at rest. Vzz is the tensor's principal value of largest size. A coupling is the size of eQVzz/h, for the isotope's tabulated quadrupole moment Q (Stone, IAEA, INDC(NDS)-0833, 2021). A site's number counts its element's sites in the structure's order.", "The gradients are those of the magnetic state, whose order, uneven filling of the orbitals or slight distortion can give a site a gradient or an asymmetry that the structure's symmetry forbids. Where it makes a site's atoms differ, the largest is given. An NQR line leaves out the hyperfine field of that order, which would split it.", "The remaining notes are on the crystal's structure and ground state.", "r²SCAN can choose the wrong magnetic order, or give one to a crystal that really has none."], "caution": "The crystal's structure or ground state is in some doubt; see the notes after the results.", "values": {"sites": {"Li": {"Vzz_1e21_V_per_m2": 0.066, "asymmetry": 0.5, "isotope": "7Li", "quadrupole_coupling_size_MHz": 0.064, "highest_NQR_line_MHz": 0.033}, "Rh": {"Vzz_1e21_V_per_m2": -17.0, "asymmetry": 0.43}, "Cl1": {"Vzz_1e21_V_per_m2": 18.6, "asymmetry": 0.43, "Vzz_axis": "towards a neighbouring Rh", "isotope": "35Cl", "quadrupole_coupling_size_MHz": 36.8, "highest_NQR_line_MHz": 18.9}, "Cl2": {"Vzz_1e21_V_per_m2": 19.8, "asymmetry": 0.09, "Vzz_axis": "towards a neighbouring Rh", "isotope": "35Cl", "quadrupole_coupling_size_MHz": 39.1, "highest_NQR_line_MHz": 19.6}, "Cl3": {"Vzz_1e21_V_per_m2": 20.3, "asymmetry": 0.17, "Vzz_axis": "towards a neighbouring Rh", "isotope": "35Cl", "quadrupole_coupling_size_MHz": 40.0, "highest_NQR_line_MHz": 20.1}}}, "structure": {"cell": {"a": 6.183, "b": 6.636, "c": 11.254, "beta": 122.32}, "sites": [["Li", "4e", 0.3498, 0.1383, 0.8436], ["Rh", "2a", 0, 0, 0], ["Cl", "4e", 0.0946, 0.2061, 0.4299], ["Cl", "4e", 0.2423, 0.6788, 0.4301], ["Cl", "4e", 0.3676, 0.0395, 0.2242]], "relaxed_in": "r²SCAN", "starting_structure": "a calculated one from the Alexandria database"}, "ground_state": {"method": "r²SCAN", "program": "dft", "energy_above_hull_meV_per_atom": 50, "magnetic_order": "antiferromagnetic", "kind_of_order_is_decided_in_this_method": false}, "notes_on_the_results": {"notes": ["By Löwdin's projections, Cl1's p orbital along the axis of Vzz holds 1.58 electrons, and the two across it 1.89 each on average; Cl2's p orbital along the axis of Vzz holds 1.59 electrons, and the two across it 1.94 each on average; Cl3's p orbital along the axis of Vzz holds 1.59 electrons, and the two across it 1.93 each on average. These counts move charge from anions to cations, so they compare only between sites with like neighbours, and to about 0.03 electron. In our tests such counts followed large changes of a gradient, but not always those of about 10%.", "The remaining notes are on the crystal's structure and ground state.", "The crystal's relaxation moved far from the starting structure.", "Started from a learned potential's guess instead, DFT relaxes the crystal into another form, with space group Pnnm and 20.98 Å³ per atom, which is 11 meV per atom lower, and which the energy above the hull doesn't count.", "Without a U, the gap in r²SCAN of a compound with moments on an open d shell can be several times too narrow.", "The ground state leaves out spin–orbit coupling, which is strong on Rh, and can change or remove the moments, and with them the order and any gap."]}, "run_times": {"this_property": ["r²SCAN single point with electric field gradients (36 atoms, 48 k-points, spin-polarised): 43 s on 16 vCPUs (Intel Xeon).", "r²SCAN single point (36 atoms, 48 k-points, spin-polarised): 62 s on 16 vCPUs (Intel Xeon).", "Together these used 28 vCPU-minutes."]}}